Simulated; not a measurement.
{"formula": "CoPd12Au3", "space_group": "P4/mmm", "property": "magnetic ground state among collinear orders", "method": {"name": "r²SCAN", "program": "dft", "known_error": "On metals of V to Ni other than oxides and halides in our tests, it told rightly whether a magnet has a net moment or is an antiferromagnet in 82 of 96, made strong magnets' net moments 14% too large on average, and gave moments to 13 of 22 that have no magnetic order. Its competing phases and elements may have used any of our builds. Put on one zero, their energies agreed within 0.13 meV per atom in nine of ten, but about one magnetic run in fifty ended in another state."}, "notes": ["The moments are spins alone, and a site's is that within a sphere whose radius is about 0.4 of its atom's shortest bond.", "A label such as Pd1 counts that element's sites, in the structure's order.", "The values with spin–orbit coupling rest on a further run, with no atom moved and the spins started along c. All the others leave it out.", "Moments that are too large can reverse the polarisation's sign, as they do in iron.", "r²SCAN puts the magnetic metals Cr, Fe and Co too low in energy beside many of their compounds, so one that has been made can seem unstable, most of all where that element is among its competing phases.", "In our tests r²SCAN made most magnetic metals' net moments too large, a few by over half. A weak moment can be several times too large, and even a large one may not be real."], "caution": "Some of these results are doubtful; see the notes after them.", "values": {"magnetic_order": "ferromagnetic", "kind_of_order_is_decided_in_this_method": false, "net_moment_μB_per_formula_unit": 5.36, "magnetisation_T": 0.26, "site_moments_μB": {"Co": 2.35, "Pd1": 0.37, "Pd2": 0.24, "Pd3": 0.23, "Pd4": 0.32, "Pd5": 0.21}, "spin_polarisation_at_fermi_level_percent": -46, "with_spin_orbit": {"sizes_of_spin_moments_μB": {"Co": 2.33, "Pd": {"from": 0.13, "to": 0.31}}, "net_spin_moment_μB_per_formula_unit": 4.5}, "without_it_on_the_same_k_points": {"sizes_of_spin_moments_μB": {"Co": 2.34, "Pd": {"from": 0.16, "to": 0.33}}, "net_spin_moment_μB_per_formula_unit": 4.8}, "list_of_orders": [{"order": "spins opposed in none of the Co–Co pairs at 3.94 Å and all at 15.68 Å", "energy_meV_per_magnetic_atom": -61}, {"order": "parallel spins", "energy_meV_per_magnetic_atom": 0}, {"order": "parallel spins with another filling of the orbitals", "energy_meV_per_magnetic_atom": 43}, {"order": "spins opposed in all of the Co–Co pairs at 3.94 Å and none at 15.68 Å", "energy_meV_per_magnetic_atom": 64}]}, "structure": {"cell": {"a": 3.931, "c": 15.779}, "sites": [["Co", "1a", 0, 0, 0], ["Pd", "1c", 0.5, 0.5, 0], ["Pd", "1d", 0.5, 0.5, 0.5], ["Pd", "2h", 0.5, 0.5, 0.2451], ["Pd", "4i", 0, 0.5, 0.1173], ["Pd", "4i", 0, 0.5, 0.3729], ["Au", "1b", 0, 0, 0.5], ["Au", "2g", 0, 0, 0.2457]], "relaxed_in": "r²SCAN", "starting_structure": "a calculated one from the Alexandria database"}, "ground_state": {"method": "r²SCAN", "program": "dft", "energy_above_hull_meV_per_atom": 9}, "notes_on_the_results": {"notes": ["By their coarse meshes of k-points, the list's energies can be several meV off.", "The polarisation is averaged over about 0.1 eV, and is negative since it favours the minority spin.", "The magnetic order is undecided, since the states that were compared may fill their orbitals differently. The values are for the one that ends lowest.", "This is the lowest state found from eight collinear starts. The list's distances and energies, per Co, are from rougher runs with fewer k-points, on the structure relaxed from parallel spins. With the two compared states relaxed and with the full k-points, the best other state lies 5.1 meV per Co higher. The list leaves out further states, from +66 up.", "The rougher runs and the final ones disagree by far more than their k-points explain, so they probably reached different fillings of the orbitals. So the differences from parallel spins in the list aren't couplings of the spins, and the order is in doubt."]}}